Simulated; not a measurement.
{"formula": "Mg2SeS", "space_group": "P-4m2", "property": "elastic stiffness", "method": {"name": "r²SCAN, from the stresses under strains of about 1% with the atoms relaxed, at 0 K", "program": "dft", "known_error": "In our tests of r²SCAN on semiconductors and insulators without moments, the bulk modulus was typically 6% from the measured one (167 crystals), and the shear modulus 4%, mostly too high (57)."}, "notes": ["The constants are the independent ones, in Voigt's notation, with x along a and y in the plane of a and b.", "The first three moduli are a polycrystal's, as Hill's means of Reuss's and Voigt's bounds, and they give the sound speeds and the Debye temperature. The hydrostatic bulk modulus is a single crystal's, in the limit of zero pressure. The minimum conductivity is Cahill's estimate of what vibrations alone would carry in the same solid fully disordered, at high temperature, and isn't the crystal's.", "An elastically stable crystal can still have unstable vibrations.", "The remaining notes are on the crystal's structure and ground state.", "The gap in r²SCAN is typically 20 to 30% too narrow, by our tests."], "values": {"bulk_modulus_GPa": 54.4, "shear_modulus_GPa": 19.4, "young_modulus_GPa": 51.9, "poisson_ratio": 0.34, "elastically_stable": true, "elastic_constants_GPa": {"C11": 87.2, "C12": 29.1, "C13": 47.3, "C33": 67.9, "C44": 28.5, "C66": 11.0}, "density_g_per_cm3": 2.71, "hydrostatic_bulk_modulus_GPa": 54.4, "bulk_modulus_bounds_GPa": [54.4, 54.4], "shear_modulus_bounds_GPa": [17.2, 21.5], "universal_anisotropy_index": 1.3, "bulk_over_shear_modulus": 2.81, "young_moduli_along_x_y_z_GPa": [54.0, 54.0, 29.4], "linear_compressibilities_along_x_y_z_per_TPa": [6.02, 6.02, 6.34], "longitudinal_sound_speed_km_per_s": 5.44, "transverse_sound_speed_km_per_s": 2.67, "mean_sound_speed_km_per_s": 3.0, "debye_temperature_K": 308, "minimum_lattice_thermal_conductivity_W_per_m_K": 0.71}, "structure": {"cell": {"a": 4.106, "c": 5.797}, "sites": [["Mg", "2g", 0, 0.5, 0.2627], ["Se", "1a", 0, 0, 0], ["S", "1c", 0.5, 0.5, 0.5]], "relaxed_in": "r²SCAN", "starting_structure": "a calculated one from the Materials Project"}, "ground_state": {"method": "r²SCAN", "program": "dft", "energy_above_hull_meV_per_atom": 26, "magnetic_order": "none"}, "run_times": {"this_property": ["r²SCAN relaxation in a fixed cell for the elastic constants, 4 runs (4 atoms, 245 k-points): from 6 s (2 steps) to 28 s (4 steps) on 4 vCPUs, summing to 69 s."]}}